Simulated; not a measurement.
{"formula": "Sr6CrRu2O12", "space_group": "C2/m", "property": "phonon spectrum", "method": {"name": "harmonic phonons by finite displacements in r²SCAN+U", "program": "The DFT code for the forces and phonopy 4.13 for the interpolation, with our own scripts for the force constants and sums"}, "notes": ["The force constants are from frozen waves at 6 distinct wavevectors, on a superlattice that is at least 10 Å across.", "The electrons are smeared by 0.15 eV, which weakens any anomaly that comes from the Fermi surface.", "The zone's boundary is listed only where a wave doubles the cell.", "The forces are those of its calculated ferrimagnetic order at 0 K.", "r²SCAN can invent an imaginary mode in a magnetic metal: in our test it gave a stable ferromagnet (hcp Co) a large one, in two programs.", "The k-points can move a metal's low modes far: in our tests a denser mesh raised one by half in one metal, and made a large imaginary one real in another.", "The dispersion's lines are in the reciprocal axes of the conventional cell, and run from Γ up to the wave that doubles the primitive cell. A point with * is interpolated, which is least sure for the lowest branches, and can make a real mode imaginary.", "A negative frequency is an imaginary one.", "Wavevectors q are in the reciprocal axes of the conventional cell.", "The remaining notes are on the crystal's structure and ground state.", "r²SCAN+U can choose the wrong magnetic order, or give one to a crystal that really has none."], "caution": "Some of these results are doubtful; see the notes after them.", "structure": {"cell": {"a": 16.472, "b": 5.49, "c": 6.868, "beta": 113.56}, "sites": [["Sr", "4i", 0.1152, 0, 0.7077], ["Sr", "4i", 0.2115, 0, 0.289], ["Sr", "4i", 0.4517, 0, 0.7117], ["Cr", "2a", 0, 0, 0], ["Ru", "4i", 0.3346, 0, 1.0004], ["O", "4e", 0.25, 0.25, 0], ["O", "4i", 0.0541, 0, 0.3218], ["O", "4i", 0.2804, 0, 0.6809], ["O", "4i", 0.3862, 0, 0.3186], ["O", "8j", 0.083, 0.2502, -0.0002]], "relaxed_in": "r²SCAN+U (U = 1 eV on Cr)", "starting_structure": "a guess, made by putting other elements into another crystal's structure, and relaxing or resizing it with learned potentials"}, "values": {"has_imaginary_modes": null, "most_imaginary_frequency_cm-1": null, "most_imaginary_at": null, "highest_frequency_cm-1": null, "optical_frequencies_at_gamma_cm-1": null, "frequencies_at_zone_boundary_cm-1": null, "dispersion_cm-1": null, "density_of_states": null, "mean_frequency_cm-1": null, "zero_point_energy_meV_per_atom": null, "vibrational_entropy_J_per_K_mol_atoms": null, "isochoric_heat_capacity_J_per_K_mol_atoms": null}, "ground_state": {"method": "r²SCAN+U", "program": "dft", "energy_above_hull_meV_per_atom": 6, "magnetic_order": "ferrimagnetic", "kind_of_order_is_decided_in_this_method": false}, "notes_on_the_results": {"notes": ["Harmonic force constants are symmetric, but those from this crystal's frozen waves depart from that by up to 0.56 eV/Å², where under 0.01 is usual. So the waves' forces are unsound, perhaps because the electrons didn't keep one state as the atoms moved, and they don't show whether the crystal would distort. None of the spectrum's numbers counts as a value.", "The imaginary modes weren't calculated again with more k-points, although too few can make one where the bands are steep.", "There are imaginary modes at 2 of the 6 wavevectors that were calculated. The lowest calculated mode is 137i cm⁻¹ at the zone-boundary point q = (1, 0, 0). It has 50% of its kinetic energy on O, 27% on Sr and 23% on Ru, and moves the atoms mostly along b. O moves furthest.", "The sums over the modes don't count as values, since they need every mode to be real. With every imaginary mode, which is 0.3% of all, taken as a real one of the same size, the sums over the zone give a mean frequency of 288 cm⁻¹, a zero-point energy of 53.6 meV per atom, and at 298 K an entropy of 23.7 and a heat capacity of 20.7 J/(K·mol of atoms).", "It's calculated as a metal, without LO–TO splitting, so if the real crystal has a gap, the top of each band of modes may be too low.", "The remaining notes are on the crystal's structure and ground state.", "The magnetic order is undecided, since the lowest states are too close to rank with confidence.", "The crystal comes out as a metal with its U, which suits insulators: a U favours moments, and an order of charges or orbitals that would open a gap can be missed.", "The ground state leaves out spin–orbit coupling, which is strong on Ru, and can change or remove the moments, and with them the order and any gap."], "on_the_method": {"known_error": "This calculation's forces are unsound, so the errors that the method had in our tests don't apply to it."}}, "run_times": {"this_property": ["r²SCAN+U single point, 173 runs (spin-polarised): from 47 s (21 atoms, 192 k-points) to 11 min (42 atoms, 96 k-points) on 16 vCPUs, summing to 11 h.", "phonopy, phonon spectrum and thermal properties from given force constants (21 atoms): 2 s on 4 vCPUs (AMD EPYC).", "phonopy, phonon density of states from given force constants (21 atoms): 2 s on 4 vCPUs (AMD EPYC).", "phonopy, phonon dispersion from given force constants (21 atoms): 2 s on 4 vCPUs (AMD EPYC).", "Together these used 169 vCPU-hours."]}}